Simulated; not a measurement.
{"formula": "La3YS4", "space_group": "C2/m", "property": "barrier to an atom's migration", "of": {"atom": "S", "mechanism": "vacancy", "path": "the easiest"}, "method": {"name": "r²SCAN in a supercell, on paths from nudged elastic bands in the learned potential PET-MAD", "program": "The DFT code, with UPET 0.3.1 and ASE 3.30 for the paths", "known_error": ""}, "notes": ["The barrier is the least energy, above the lowest form of one isolated vacancy, at which the hops that were found join into an endless path. The energy to make the vacancy, its binding to other defects, and zero-point motion are left out.", "The supercell has 48 atoms and repeats every 10.8 Å, with the crystal's lattice held. The vacancy is neutral, since the crystal is a metal.", "The potential's own figures and the size corrections come from structures that the learned potential PET-MAD relaxed and DFT didn't. The potential was trained on r²SCAN.", "Each energy has its own size correction, for the strain between the defect and its periodic copies, which the potential finds in a cell of 288 atoms.", "An element's sites are numbered in the order in which the structure lists them.", "The search follows a limited number of forms and hops, and can miss a lower path.", "Fixed settings of the search for hops, unless a run says otherwise: BFGS relaxes the defect's forms to 0.015 eV/Å or for 150 steps, whichever comes first. Each hop is first relaxed halfway along, in up to 5 of the roomiest ways past the atoms in between. Only hops that may bear on a barrier, and a few more, get a band, by one of those ways. Another way gets one only if its middle lies below that band's top, so a lower way can be missed. A band starts with 5 to 9 images between its ends, and has springs of 1 eV/Å² and the improved tangent. FIRE moves it to 0.3 eV/Å or for 25 steps, and then, with its top image climbing and looser limits for the others, to 0.04 eV/Å or for 80 steps. A band that passes a resting place is split there. A top image that hasn't settled is then moved on its own, by BFGS. A hop is given up if its ends relax to other places, if over 0.12 eV/Å is left on its top image, or if an atom jumps over 2.2 Å between images. In a larger cell BFGS relaxes each form and saddle to 0.01 eV/Å or for 110 steps, with a saddle kept from moving along its unstable mode, or along its band if none is found. It counts as lost there if its fastest atom's distance to one of its 4 nearest neighbours changes by over 0.3 Å. Any band still running 120 minutes into the search is stopped, and so is any relaxation at 180 minutes.", "Fixed settings of the denser bands in PET-MAD: up to 12 hops that still have no saddle, and may decide the easiest path or the barrier that was asked for, get such bands from two starts, and keep the lower. Those have 7 to 35 images between their ends, whatever number the run has set, and springs of 5 eV/Å². FIRE moves them whole for up to 250 steps, and only then do their top images climb, by BFGS. They are given up 220 minutes into the search, and in this potential the search's other two limits on time are 180 minutes longer than usual.", "Fixed settings of DFT's correction of a hop: it takes up to 10 quasi-Newton steps, which start from the potential's force constants and move no atom over 0.2 Å. They end once the next is predicted to change the energy by under 0.02 eV, or 0.06 after the last that is allowed, and that change is added. A saddle whose first forces reach 0.15 eV/Å (rms) is also tested by a step off it, if any step is left."], "structure": {"cell": {"a": 13.63, "b": 4.092, "c": 7.101, "beta": 100.11}, "sites": [["La", "2a", 0, 0, 0], ["La", "4i", 0.2541, 0, 0.7531], ["Y", "2d", 0, 0.5, 0.5], ["S", "4i", 0.1173, 0, 0.3861], ["S", "4i", 0.3783, 0, 0.1398]], "relaxed_in": "r²SCAN", "starting_structure": "a guess, made by putting other elements into another crystal's structure, and relaxing or resizing it with learned potentials"}, "values": {"barrier_eV": 2.52, "path_crosses_the_crystal": "along b", "hops_calculated_in_DFT": [{"between": "S1 and S1", "length_Å": 4.09, "direction": "along b", "saddle_above_the_lowest_form_eV": 2.52}, {"between": "S1 and S2", "length_Å": 3.93, "direction": "along ⟨011⟩", "saddle_above_the_lowest_form_eV": 2.72}, {"between": "S2 and S2", "length_Å": 4.23, "direction": "along ⟨121⟩", "saddle_above_the_lowest_form_eV": 3.0}], "energy_above_the_lowest_form_eV": {"S1": 0.0, "S2": 0.07}, "neighbours_of_the_moving_atom": {"at_the_limiting_saddle": "1 Y at 2.50 Å and 1 La at 2.60 Å", "nearest_other_atom_there": "La at 3.27 Å", "nearest_Y_there_had_they_not_moved": "1.99 Å", "nearest_Y_when_it_is_on_its_lattice_site": "2 at 2.80 Å"}, "size_correction_in_the_barrier_eV": -0.21, "by_the_learned_potential_alone": {"barrier_eV": 2.34, "energies_along_the_limiting_hop_without_size_correction_eV": [0.0, 0.57, 1.7, 2.41, 2.55, 2.36, 1.67, 0.56, 0.0], "limiting_hop_bows_by_Å": 0.0}}, "ground_state": {"method": "r²SCAN", "program": "dft", "energy_above_hull_meV_per_atom": 7, "magnetic_order": "none"}, "notes_on_the_results": {"notes": ["As the potential relaxes it, without DFT, the vacancy is lowest at S1. It is 0.13 eV higher at S2.", "On the potential's vacancy and saddle, r²SCAN found forces of 0.13 eV/Å (rms). Relaxing them in r²SCAN moved atoms by up to 0.17 Å. That took 1 step for the vacancy and 1 step for the saddle.", "Of 16 candidate hops, the potential has a finished band for 10. The search dropped 6 of the 16 beforehand, for lying over about 5 eV halfway or for sliding to another resting place. With no correction for the cell's size, it has the limiting hop's top at 2.55 eV. The lowest hops that this calculation left to the potential are one from S1 to S1, of 3.83 Å along [1 0 −1], with its top at 2.30 eV; one from S1 to S2, of 3.98 Å along ⟨121⟩, at 2.86 eV; one from S1 to S2, of 4.23 Å along [1 0 −1], at 3.02 eV.", "By the potential alone, on structures that it relaxed and with its size corrections, joining hops into one network in the (2 0 −1) plane takes 0.42 eV more than its own easiest path.", "Joining hops into one network in all three directions takes 3.16 eV without a size correction, by a calculation that rests partly on structures which only the potential relaxed.", "In the supercell the potential has 2.55 eV for the saddle that limits its own easiest path, and on the same structures, with no atom moved, a second potential, PET-OMat, has 2.15 eV."]}, "run_times": {"this_property": ["The learned potential PET-MAD, relaxations and nudged elastic bands for a vacancy's hops, then single points of the smaller cell in PET-OMat (47 atoms, at least 10 paths, minima and saddles relaxed again with 287 atoms): 4.5 min on 16 vCPUs (Intel Xeon).", "The learned potential PET-MAD, finite-difference Hessian to precondition DFT's steps, 5 runs (47 atoms): 21 to 29 s each on 4 vCPUs (AMD EPYC), summing to 2.0 min.", "r²SCAN single point, 11 runs (47 atoms, 45 k-points): 48 s to 2.7 min each on 16 vCPUs (Intel Xeon), summing to 15 min.", "Together these used 5.4 vCPU-hours."]}}